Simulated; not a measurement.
{"formula": "Os2Si3", "space_group": "Pbcn", "property": "relaxed structure and ground state", "method": {"name": "r²SCAN", "program": "ABINIT 10.8.3", "in_general": "The crystal is relaxed with density functional theory in ABINIT, a plane-wave PAW code, using r²SCAN, a meta-GGA functional, with spin. DFT starts from a learned potential's guess (PET-MAD or PET-OMat) where that lies near the starting structure, and from the starting structure too where the guess goes far. A few collinear magnetic orders are tried wherever a moment survives, and the relaxation keeps the starting symmetry unless such an order lowers it. All this is at 0 K, for perfectly ordered crystals, without zero-point energy, spin–orbit coupling, a Hubbard U or long-range dispersion forces. ABINIT's PAW files are the JTH set, which was made with PBE."}, "values": {"volume_Å3_per_atom": 14.03, "density_g_per_cm3": 11.0, "formation_energy_eV_per_atom": -0.462, "band_gap_eV": 0.97, "least_direct_gap_eV": 0.97, "magnetic_order": "none"}, "structure": {"cell": {"a": 11.193, "b": 8.964, "c": 5.594}, "sites": [["Os", "4c", 0, 0.0373, 0.25], ["Os", "4c", 0, 0.5769, 0.25], ["Os", "8d", 0.2449, 0.1871, 0.2377], ["Si", "8d", 0.0742, 0.2049, 0.9426], ["Si", "8d", 0.1323, 0.3964, 0.397], ["Si", "8d", 0.1804, 0.0636, 0.5895]], "relaxed_in": "r²SCAN", "starting_structure": "a calculated one from the Materials Project", "before_relaxation": {"space_group": "Pbcn", "cell": {"a": 11.195, "b": 8.966, "c": 5.598}, "sites": [["Os", "4c", 0, 0.0371, 0.25], ["Os", "4c", 0, 0.577, 0.25], ["Os", "8d", 0.2448, 0.1872, 0.2374], ["Si", "8d", 0.0745, 0.2043, 0.9418], ["Si", "8d", 0.1312, 0.3951, 0.397], ["Si", "8d", 0.1809, 0.0633, 0.5894]]}}, "notes_on_the_results": {"notes": ["Relaxed Os₂Si₃: space group Pbcn, 40 atoms in the primitive cell, 14.03 Å³ per atom, 11.00 g/cm³", "Neighbours: Os1 has 8 Si at 2.39 to 2.78 Å and 4 Os (2 at 2.88 and 2 at 3.05 Å). Os2 has 6 Si (2 at 2.34, 2 at 2.38 and 2 at 2.48 Å) and 4 Os (2 at 3.02 and 2 at 3.12 Å). Os3 has 8 Si (7 at 2.37 to 2.53 and 1 at 3.08 Å) and 4 Os (3 at 3.02 and 1 at 3.05 Å). Si1 has 5 Os at 2.38 to 2.56 Å and 3 Si (1 at 2.63, 1 at 2.72 and 1 at 2.81 Å). Si2 has 5 Os (4 at 2.34 to 2.48 and 1 at 3.08 Å) and 3 Si (1 at 2.74, 1 at 2.79 and 1 at 3.02 Å). Si3 has 5 Os at 2.37 to 2.78 Å and 4 Si at 2.63 to 2.81 Å.", "Formation energy: −0.462 eV per atom, from hcp Os (space group P6_3/mmc) and Si (space group Fd-3m).", "Magnetism: no moments survive from a start with parallel spins.", "Band gap (r²SCAN): 0.97 eV, direct, at Γ."]}, "run_times": {"this_calculation": ["The learned potential PET-MAD, first guess at the structure, which DFT may not use (40 atoms): 28 s on 4 vCPUs (AMD EPYC).", "ABINIT, r²SCAN single point, 3 runs (40 atoms): from 13 min (8 k-points, spin-polarised, light settings) to 21 min (64 k-points) on 16 vCPUs (AMD EPYC), summing to 48 min.", "The learned potential PET-OMat, finite-difference Hessian to precondition DFT's relaxation, 2 runs (40 atoms): 11 to 13 s each on 4 vCPUs.", "ABINIT, r²SCAN relaxation, 2 runs (40 atoms): 56 min (24 k-points, 2 steps) and 97 min (8 k-points, 4 steps) on 16 vCPUs (AMD EPYC).", "ABINIT, r²SCAN single point with band energies (40 atoms, 54 k-points, bands at 84 k-points): 42 min on 16 vCPUs (AMD EPYC).", "Together these used 65 vCPU-hours."]}}